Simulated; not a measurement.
{"formula": "Rb2SrPuBr8", "space_group": "P2/m", "property": "band gap", "method": {"name": "HSE06, without phonons or spin–orbit coupling", "program": "dft", "known_error": "We have no test on such magnets, and in our tests on four magnetic dioxides of actinides HSE06 missed the measured gap by 0.3 eV on average."}, "notes": ["Whether the gap is direct is judged in the zone of the magnetic cell, which is twice as large as the crystal's primitive cell and folds its bands.", "Spin–orbit coupling, which is left out, splits a partly filled f shell, and may change this gap markedly.", "The remaining notes are on the crystal's structure and ground state.", "A partly filled 5f shell has several states in r²SCAN, and a calculation can end in one that is up to 0.1 eV per atom above the lowest, with another gap and another ranking of the magnetic orders.", "r²SCAN puts the filled 5f levels of plutonium too high and the empty ones too low, so the real gap may be much wider than r²SCAN's, as it was by 1.5 to 2 eV in our tests of three dioxides.", "r²SCAN+rVV10 can choose the wrong magnetic order, or give one to a crystal that really has none."], "caution": "The crystal's structure or ground state is in some doubt; see the notes after the results.", "structure": {"cell": {"a": 6.338, "b": 9.117, "c": 8.214, "beta": 88.05}, "sites": [["Rb", "2i", 0, 0.2506, 0], ["Sr", "1g", 0.5, 0, 0.5], ["Pu", "1h", 0.5, 0.5, 0.5], ["Br", "2m", 0.2523, 0, 0.2048], ["Br", "2n", 0.2946, 0.5, 0.2115], ["Br", "4o", 0.2448, 0.2753, 0.6217]], "relaxed_in": "r²SCAN+rVV10", "starting_structure": "a calculated one from the Alexandria database"}, "values": {"band_gap_eV": 1.62, "gap_type": "direct", "least_direct_gap_eV": 1.62, "band_gap_with_spin_orbit_eV": null}, "ground_state": {"method": "r²SCAN+rVV10", "program": "dft", "energy_above_hull_meV_per_atom": 101, "band_gap_eV": 0.75, "band_gap_with_spin_orbit_eV": 0.81, "magnetic_order": "antiferromagnetic", "kind_of_order_is_decided_in_this_method": false}, "notes_on_the_results": {"notes": ["HSE06 with spin–orbit coupling isn't set up here for magnets. The change that the coupling makes in r²SCAN+rVV10 would leave a gap of 1.68 eV, but what it does to this partly filled shell there needn't hold in HSE06.", "The remaining notes are on the crystal's structure and ground state.", "The ground state's moments on plutonium are the spins alone, without the orbital moments that spin–orbit coupling brings. The real moments on plutonium, and their order, may be quite different, or they may vanish.", "The magnetic order is undecided, since the orders that were compared may have ended in different structures or states.", "Against the structure on which the magnetic orders were first compared, the lowest one's relaxation strains the crystal by up to 3.2% and shifts atoms by up to 0.10 Å."]}, "run_times": {"this_property": ["HSE06 single point with band energies, 2 runs (24 atoms, 8 k-points, bands at 5 k-points, spin-polarised): 16 to 20 min each on 32 vCPUs (Intel Xeon).", "PBEsol+U single point, with its SCF unconverged (24 atoms, 4 k-points, spin-polarised): 99 s on 4 vCPUs (Intel Xeon).", "PBEsol+U single point, 2 runs (24 atoms, 4 k-points, spin-polarised): 39 to 95 s each on 4 vCPUs (Intel Xeon).", "PBEsol+U search for the lowest filling of the orbitals (24 atoms, 4 k-points, spin-polarised, light settings): 7.2 min on 4 vCPUs (Intel Xeon).", "Together these used 20 vCPU-hours."]}}